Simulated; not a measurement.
{"title": "A matched pair for the selective deposition of Y₂O₃: Y(MeCp)₃, with SiMe₃(NMe₂) as the inhibitor, on TiN(100) and on SiO₂", "precursor": "Y(MeCp)₃ [tris(methylcyclopentadienyl)yttrium]", "inhibitor": "SiMe₃(NMe₂) [(dimethylamino)trimethylsilane]", "co-reactant": "H₂O [water]", "series": ["Selective deposition: each precursor, after SiMe₃(NMe₂) [(dimethylamino)trimethylsilane], on two surfaces. The first is bare TiN(100), and the second is amorphous SiO₂ with 4.1 OH per nm²"], "method": "Plane-wave PAW DFT, on periodic slabs. Learned potentials quenched any glass and proposed the poses and paths, and r²SCAN+rVV10 refined the lowest, so it gives the structures, bond lengths and charges. The other functionals' energies are single points on those structures, with hybrids only where the slab has a gap. A lower pose or path may exist, and only a few sorts of first reaction were searched. On a layer those were up to three sorts at what is left of the surface, and one attack on the inhibitor.", "known_errors": "Such calculations failed our test of whether they predict a measured selectivity. A kinetic rule, which we fixed beforehand, turned their energies into a call of growth on one surface, on the other, or with no selectivity. It was right for 22 of 50 published cases (44%), where always saying “no selectivity” is right for 25. Of the 25 selective cases it got 6 and had 3 backwards, and it called 9 of the other 25 selective. Where all the functionals agreed it was right for 19 of 38. On 24 further cases it got 11, as does that same guess. This tests the slabs, the energies and that rule together, and says nothing of any one energy's accuracy. The simpler comparisons of rates that are given here weren't tested themselves, and neither they nor the methods' agreement should be read as a forecast of whether or where a film grows. Each surface is one small, ideal patch, which is taken to stay as it is. A rate is that of the most reactive site that was found, however scarce, so a face with few such sites can seem as reactive as one with many. Steps, grain boundaries, dirt, later reactions, the precursor's decomposition in the gas and the growth of nuclei are left out, so a ratio of first steps' rates isn't a film's selectivity. This method's transition states missed our check against measurements: r²SCAN+rVV10 put 18 of 19, mostly of small molecules on silicon and metals, lower against the gas than experiments do, and was off by 0.38 eV on average (76% of their mean size, or 3.7 decades in a rate at 250 °C), and rev-vdW-DF2 by 0.30 eV (59%). A second check judged r²SCAN+rVV10's mean errors by pass marks that we fixed beforehand. Its measurements are mostly of small molecules, and its desorptions mostly of weakly bound ones, near 200 K. The 55 free-energy barriers to desorption from metals were 22% off, mostly too high, which passes, but is no better than guessing one value for all (rev-vdW-DF2 was 30% off, mostly too low, and misses). Without Au and Ag r²SCAN+rVV10's error is 32%, which would miss. The 31 on bare oxides and graphite were 18% off, which passes (rev-vdW-DF2 was 29% off, and misses). The 20 prefactors of desorption were 1.5 decades off, mostly too high, which only just passes, but is no better than guessing one value for all. The 16 free-energy barriers to a first reaction on metals were 26% off, mostly too low, which misses (rev-vdW-DF2 was 26% off, mostly too low, and misses). The 14 free-energy barriers to a layer's decomposition on metals were 51% off, mostly too high, which misses, and is no better than guessing one value for all (rev-vdW-DF2 was 50% off, and misses). The worst was four times too high, in a perfect layer that left its fragments no free site, and 3 more layers gave no value. The 10 chances that a precursor reacts at a collision were 4.2 decades off, too high in 8, which misses, and is no better than guessing one value for all (rev-vdW-DF2 was 4.0 decades off, too high in 8, and misses). About half of those references are our estimates from the dose that saturates a face, whereas the calculation is for its best site. The 12 chances that H₂ or CH₄ reacts at a collision with a metal were 1.6 decades off, too high in 12, which passes (rev-vdW-DF2 was 1.0 decades off, too high in 10, and passes). The 43 full layers' densities were 27% off, which misses. On metals the outcome was right for 42 of 43 molecules that react on heating, and 18 of 27 that leave whole, which misses. Another 5 of its slowest cases hadn't ended. No rate was checked for a precursor of Mo, Ru or Hf, on a native oxide, or for any precursor on a layer. The SiO₂ slab isn't in its lowest form. The values here count from the slab as it was prepared, unless they say otherwise.", "definitions": "Energies are electronic ones, in eV, with no zero-point term. A binding energy, a top and a reaction energy count from the surface and the molecule apart, and are negative where they lie lower. A reaction's top is its highest saddle, or what stands in for one, and its products may lie higher still. Its barrier is that top above the whole molecule's bound state, as it's given. No barrier was searched between that state and the gas or a path's start, so the desorption barrier is taken as the binding's size. A reaction's values are those of the site where its path was followed, and its product may lie lower at another. A table of the fastest reaction's rates takes each method's own fastest at each temperature. But on a layer each reaction's way in from the gas was followed too, and gives the top where it's the harder step. A layer's loss counts from the intact layer, with any co-reactant apart. It's that of one of the better-held molecules, so a weaker one may go sooner, and the last ones later. A method that has no value for it is given r²SCAN+rVV10's in the fates. Those and the uptakes are a freshly dosed layer's, before any co-reactant. A star marks what is bound to the surface, and ·H a molecule or ligand that has taken up a hydrogen.", "rates": {"about": "Rates are by transition-state theory, from each named method's energies on r²SCAN+rVV10's structures, with a value for each temperature. The spread is the range of the methods' logarithms. rev-vdW-DF2 and optB88-vdW are close kin, so their agreement shows little. Gases are ideal, with their translation, rigid rotation, symmetry number and spin. Calculated vibrations are r²SCAN+rVV10's harmonic ones, of the whole molecule and of the surface's light atoms that it engages. A small imaginary one counts as real, and any under 50 cm⁻¹ is raised to that. Estimated vibrations come from a rule of ours, which turns a gas's rigid motions into soft vibrations and is fitted to calculated ones, so their prefactors are only typical ones. On 919 calculated states, most of them outside that fit, it misses the free energy's thermal part by 12% on average (about 13-fold in a rate at 280 °C), and by far more with bulky ligands, so it's shifted to match a like calculated state where there is one. For a bulky precursor that is bonded or reacting on an insulator's layer, that shift instead comes from fits of ours to how tightly its structure is held, made on about 4,000 calculated states. With each face left out in turn, they miss those states' thermal part by 5% on average (about threefold in a rate at 250 °C). They're less sure in the most crowded states, and at a top that is no saddle. Every site is taken to cover 0.2 nm², to match the calculated one, to ignore its neighbours and to trap each molecule that strikes it while it's empty. Desorption follows from that by detailed balance. “At once” marks a constant over kT/h, about 10¹³ s⁻¹, where this theory fails and no spread is given. A reaction's rate is how fast an unreacted site is converted for good, if that were its only reaction. A product can fall back until its by-product leaves, or until a further step uses it up, which is assumed to take a second. Only the time that a site spends unreacted is counted, so a rate can exceed that step's. A layer's group that leaves as a molecule counts as lost only once it's in the gas. An H atom that splits off an arriving molecule on a metal is assumed not to return. The rate includes the wait for a molecule, so it can't exceed the collisions, and methods that all reach that limit may still differ on the barrier. Tunnelling, other conformers and a weakly bound molecule's free gliding are left out, so the spread isn't the whole error. These are single steps on an ideal face, and not rates of growth.", "celsius": [150, 250, 350], "pressures_Pa": {"precursor": 10, "inhibitor": 100, "co-reactant": 100}}, "surfaces": {"TiN(100)": {"is": "bare TiN(100)", "work_function_eV": {"r²SCAN+rVV10": 2.79}}, "SiO₂": {"is": "amorphous SiO₂ with 4.1 OH per nm²", "note": "This is one patch of 1.5 nm² of one glass, whose sites differ from each other and from other patches'. It has strained small rings, and hollows about 5 Å deep.", "slab's_band_edges_from_the_vacuum_eV": {"r²SCAN+rVV10": {"highest_filled": -8.15, "lowest_empty": -1.93}, "HSE06-D3(BJ)": {"highest_filled": -9.09, "lowest_empty": -1.75}}}}, "precursor_on_the_clean_surfaces": {"TiN(100)": {"cell": "1.16 nm², 104 atoms before the gas, 3×3 k-points and 510 eV", "whole_molecule": {"held_by": "no bond or hydrogen bond, going by distances", "shortest_distances_Å": {"its C to the face's Ti": 2.69}, "its_most_stretched_bond": "Y–C, by 3%", "bader_charge_of_the_bound_molecule_e": -0.08, "binding_energy_eV": {"r²SCAN+rVV10": -1.13, "rev-vdW-DF2": -0.92, "optB88-vdW": -1.16, "spread": "0.24 eV (21%)"}, "vibrations": "calculated", "desorption": {"log10_prefactor_per_second_at_250_C": 18.0, "log10_rate_constant_per_second": {"r²SCAN+rVV10": [5.5, 7.9, 9.5], "rev-vdW-DF2": [8.0, 10.0, 11.2], "optB88-vdW": [5.1, 7.6, 9.2], "spread": [2.9, 2.4, 2.0]}}}, "fastest_reaction_by_r²SCAN+rVV10_at_250_C": {"equation": "Y(MeCp)₃ → C₁₈H₂₀Y* + H*, by C–H scission, on the face's metal atoms", "doubts": ["Some of these results are doubtful; see the notes after them."], "sort": "scission of one of its C–H bonds on the face's metal atoms", "lengths_at_its_top_Å": {"C–H, parting": 1.46}, "bader_charge_of_the_gas's_atoms_at_its_end_e": -1.18, "barrier_eV": {"r²SCAN+rVV10": 1.07, "rev-vdW-DF2": 1.17, "optB88-vdW": 1.11, "spread": "0.10 eV (9%)"}, "top_eV": {"r²SCAN+rVV10": -0.07, "rev-vdW-DF2": 0.25, "optB88-vdW": -0.06, "spread": "0.32 eV"}, "reaction_energy_eV": {"r²SCAN+rVV10": -1.3, "rev-vdW-DF2": -0.81, "optB88-vdW": -1.23, "spread": "0.49 eV (38%)"}, "vibrations": "calculated", "log10_prefactor_per_second_at_250_C": 13.1, "notes_on_the_results": {"doubts": ["By r²SCAN+rVV10 at 250 °C its H could return within a second, so its rate holds only if that H is carried off."]}}, "log10_rate_of_the_fastest_reaction_per_site_per_second": {"r²SCAN+rVV10": [1.4, 0.6, 0.4], "rev-vdW-DF2": [-2.8, -2.4, -2.2], "optB88-vdW": [0.9, 0.6, 0.3], "spread": [4.2, 3.0, 2.6]}, "other_reactions": [{"equation": "Y(MeCp)₃ → Y(MeCp)₂* + MeCp*", "doubts": ["Some of these results are doubtful; see the notes after them."], "r²SCAN+rVV10": {"reaction_energy_eV": -1.44}, "notes_on_the_results": {"doubts": ["At 250 °C its product mostly falls back.", "One of its bonds parts where no saddle was located, so its saddle is that of another stage.", "On its path the molecule comes near its periodic image, so the values include that contact."]}}, {"equation": "Y(MeCp)₃ → C₁₈H₂₀Y* + H*, by C–H scission, with the H going to the face's N", "r²SCAN+rVV10": {"top_eV": -0.03, "reaction_energy_eV": -0.34}, "notes_on_the_results": {"doubts": ["At 250 °C its product mostly falls back."]}}]}, "SiO₂": {"cell": "1.45 nm², 101 atoms before the gas, 1×1 k-points and 540 eV", "whole_molecule": {"held_by": "1 bond between its Y and the face's O", "shortest_distances_Å": {"its Y to the face's O": 2.7}, "its_most_stretched_bond": "Y–C, by 6%", "bader_charge_of_the_bound_molecule_e": 0.05, "binding_energy_eV": {"r²SCAN+rVV10": -1.41, "rev-vdW-DF2": -1.25, "optB88-vdW": -1.73, "HSE06-D3(BJ)": -1.43, "ωB97M-V": -1.54, "spread": "0.48 eV (34%)"}, "vibrations": "calculated", "desorption": {"log10_prefactor_per_second_at_250_C": 19.5, "log10_rate_constant_per_second": {"r²SCAN+rVV10": [4.1, 7.1, 9.1], "rev-vdW-DF2": [6.0, 8.6, 10.3], "optB88-vdW": [0.2, 3.9, 6.4], "HSE06-D3(BJ)": [3.9, 6.9, 8.9], "ωB97M-V": [2.6, 5.8, 8.0], "spread": [5.8, 4.7, 3.9]}}}, "fastest_reaction_by_r²SCAN+rVV10_at_250_C": {"equation": "O–H* + Y(MeCp)₃ → O–Y(MeCp)₂* + MeCpH", "sort": "exchange of its MeCp with the face's O–H", "lengths_at_its_top_Å": {"O–H, parting": 1.23, "H–C, forming": 1.4, "Y–O, forming": 2.34}, "barrier_eV": {"r²SCAN+rVV10": 0.54, "rev-vdW-DF2": 0.51, "optB88-vdW": 0.61, "HSE06-D3(BJ)": 0.57, "ωB97M-V": 0.81, "spread": "0.30 eV (56%)"}, "top_eV": {"r²SCAN+rVV10": -0.87, "rev-vdW-DF2": -0.75, "optB88-vdW": -1.13, "HSE06-D3(BJ)": -0.86, "ωB97M-V": -0.73, "spread": "0.40 eV (46%)"}, "reaction_energy_with_the_by_product_in_the_gas_eV": {"r²SCAN+rVV10": -0.75, "rev-vdW-DF2": -0.77, "optB88-vdW": -1.02, "HSE06-D3(BJ)": -0.91, "ωB97M-V": -0.79, "spread": "0.27 eV (36%)"}, "the_same_with_the_product_settled_to_a_lower_form_which_the_rates_do_not_use_eV": {"r²SCAN+rVV10": -1.3, "rev-vdW-DF2": -1.3, "optB88-vdW": -1.59, "HSE06-D3(BJ)": -1.4, "ωB97M-V": -1.37, "spread": "0.29 eV (22%)"}, "desorption_barrier_of_the_by_product_eV": {"r²SCAN+rVV10": 0.94, "rev-vdW-DF2": 0.83, "optB88-vdW": 1.04, "HSE06-D3(BJ)": 0.88, "ωB97M-V": 0.96, "spread": "0.21 eV (22%)"}, "vibrations": "calculated", "log10_prefactor_per_second_at_250_C": 12.8}, "log10_rate_of_the_fastest_reaction_per_site_per_second": {"r²SCAN+rVV10": [4.2, 4.1, 3.9], "rev-vdW-DF2": [4.1, 4.0, 3.4], "optB88-vdW": [4.2, 4.1, 4.1], "HSE06-D3(BJ)": [4.2, 4.1, 3.9], "ωB97M-V": [4.1, 4.0, 3.3], "spread": [0.1, 0.1, 0.8]}}}, "inhibitor_on_the_clean_surfaces": {"TiN(100)": {"cell": "1.16 nm², 104 atoms before the gas, 3×3 k-points and 510 eV", "whole_molecule": {"held_by": "1 bond between its N and the face's Ti", "shortest_distances_Å": {"its N to the face's Ti": 2.53}, "its_most_stretched_bond": "Si–N, by 3%", "bader_charge_of_the_bound_molecule_e": -0.07, "binding_energy_eV": {"r²SCAN+rVV10": -1.21, "rev-vdW-DF2": -0.98, "optB88-vdW": -1.16, "spread": "0.23 eV (19%)"}, "vibrations": "calculated", "desorption": {"log10_prefactor_per_second_at_250_C": 19.3, "log10_rate_constant_per_second": {"r²SCAN+rVV10": [6.1, 8.7, 10.4], "rev-vdW-DF2": [8.9, 10.9, 12.2], "optB88-vdW": [6.8, 9.2, 10.8], "spread": [2.8, 2.2, 1.8]}}}, "fastest_reaction_by_r²SCAN+rVV10_at_250_C": {"equation": "SiMe₃(NMe₂) → C₅H₁₄NSi* + H*, by C–H scission, on the face's metal atoms", "doubts": ["Some of these results are doubtful; see the notes after them."], "sort": "scission of one of its C–H bonds on the face's metal atoms", "lengths_at_its_top_Å": {"C–H, parting": 1.67}, "bader_charge_of_the_gas's_atoms_at_its_end_e": -1.1, "barrier_eV": {"r²SCAN+rVV10": 1.55, "rev-vdW-DF2": 1.55, "optB88-vdW": 1.56, "spread": "0.01 eV (1%)"}, "top_eV": {"r²SCAN+rVV10": 0.33, "rev-vdW-DF2": 0.57, "optB88-vdW": 0.41, "spread": "0.24 eV (73%)"}, "vibrations": "calculated", "log10_prefactor_per_second_at_250_C": 12.3, "notes_on_the_results": {"doubts": ["By r²SCAN+rVV10 at 250 °C its H could return within a second, so its rate holds only if that H is carried off."]}}, "log10_rate_of_the_fastest_reaction_per_site_per_second": {"r²SCAN+rVV10": [-4.5, -4.0], "rev-vdW-DF2": [-7.8, -6.7, -5.9], "optB88-vdW": [-5.9, -4.6]}, "other_reactions": [{"equation": "SiMe₃(NMe₂) → C₅H₁₄NSi* + H*, by C–H scission, with the H going to the face's N", "notes_on_the_results": {"doubts": ["At 250 °C its product mostly falls back."]}}, {"equation": "SiMe₃(NMe₂) → SiMe₃* + NMe₂*", "r²SCAN+rVV10": {"top_eV": 0.04}, "notes_on_the_results": {"doubts": ["At 250 °C its product mostly falls back."]}}]}, "SiO₂": {"cell": "1.45 nm², 101 atoms before the gas, 1×1 k-points and 540 eV", "whole_molecule": {"held_by": "1 hydrogen bond between its N and the face's H", "shortest_distances_Å": {"its N to the face's H": 1.61}, "its_most_stretched_bond": "Si–N, by 3%", "bader_charge_of_the_bound_molecule_e": 0.12, "binding_energy_eV": {"r²SCAN+rVV10": -1.08, "rev-vdW-DF2": -1.06, "optB88-vdW": -1.3, "HSE06-D3(BJ)": -1.18, "ωB97M-V": -1.06, "spread": "0.24 eV (22%)"}, "vibrations": "calculated", "desorption": {"log10_prefactor_per_second_at_250_C": 18.4, "log10_rate_constant_per_second": {"r²SCAN+rVV10": [6.5, 8.8, 10.3], "rev-vdW-DF2": [6.8, 9.0, 10.5], "optB88-vdW": [4.0, 6.7, 8.6], "HSE06-D3(BJ)": [5.4, 7.9, 9.6], "ωB97M-V": [6.9, 9.1, 10.6], "spread": [2.9, 2.4, 2.0]}}}, "fastest_reaction_by_r²SCAN+rVV10_at_250_C": {"equation": "O–H* + SiMe₃(NMe₂) → O–SiMe₃* + HNMe₂", "doubts": ["Some of these results are doubtful; see the notes after them."], "sort": "exchange of its NMe₂ with the face's O–H", "lengths_at_its_top_Å": {"O–H, parting": 2.16, "H–N, forming": 1.02, "Si–O, forming": 1.93}, "barrier_eV": {"r²SCAN+rVV10": 0.45, "rev-vdW-DF2": 0.48, "optB88-vdW": 0.43, "HSE06-D3(BJ)": 0.54, "ωB97M-V": 0.38, "spread": "0.16 eV (36%)"}, "top_eV": {"r²SCAN+rVV10": -0.64, "rev-vdW-DF2": -0.59, "optB88-vdW": -0.87, "HSE06-D3(BJ)": -0.64, "ωB97M-V": -0.68, "spread": "0.28 eV (44%)"}, "reaction_energy_with_the_by_product_in_the_gas_eV": {"r²SCAN+rVV10": -0.99, "rev-vdW-DF2": -0.92, "optB88-vdW": -1.02, "HSE06-D3(BJ)": -1.01, "ωB97M-V": -1.0, "spread": "0.10 eV (10%)"}, "desorption_barrier_of_the_by_product_eV": {"r²SCAN+rVV10": 0.51, "rev-vdW-DF2": 0.47, "optB88-vdW": 0.66, "HSE06-D3(BJ)": 0.54, "ωB97M-V": 0.54, "spread": "0.19 eV (37%)"}, "vibrations": "calculated", "log10_prefactor_per_second_at_250_C": 12.1, "notes_on_the_results": {"doubts": ["An approximate top stands in for its transition state, so its rate is rough.", "Its top is a saddle that a separate search of ours found, and wasn't converged again here."]}}, "log10_rate_of_the_fastest_reaction_per_site_per_second": {"r²SCAN+rVV10": [4.4, 3.3, 2.6], "rev-vdW-DF2": [3.8, 2.8, 2.2], "optB88-vdW": [5.2, 5.1, 4.4], "HSE06-D3(BJ)": [4.1, 3.3, 2.6], "ωB97M-V": [4.8, 3.7, 2.9], "spread": [1.4, 2.3, 2.2]}}}, "inhibitor_layers": {"TiN(100)": {"form": "a layer of SiC₅H₁₄N from SiMe₃(NMe₂), held by C–Ti and N–Ti bonds (SiMe₃(NMe₂) → SiC₅H₁₄N* + ½ H₂)", "doubts": ["Some of these results are doubtful; see the notes after them."], "molecules_in_the_cell": 4, "molecules_per_nm2": 2.2, "height_Å": 5.5, "bonds_to_the_face": {"C–Ti": {"for_each_molecule": 1.0, "mean_Å": 2.22}, "N–Ti": {"for_each_molecule": 1.0, "mean_Å": 2.41}}, "share_of_the_face_hidden_from_above": 0.92, "widest_opening_from_above_Å": 1.5, "widest_opening_with_one_missing_Å": 5.3, "energy_of_adding_the_first_eV": {"r²SCAN+rVV10": -0.99, "rev-vdW-DF2": -0.67, "optB88-vdW": -0.88, "spread": "0.32 eV (32%)"}, "notes_on_the_results": {"doubts": ["By r²SCAN+rVV10 this form wouldn't be taken up in 100 s at 100 Pa and then stay for a second, between 100 and 300 °C, so the layer may not form.", "The program warned of the cell with 1 molecule (density in vacuum).", "The program warned of the cell with 2 molecules (density in vacuum).", "The program warned of the cell with 3 molecules (density in vacuum).", "The program warned of the cell with 4 molecules (density in vacuum).", "The program warned of the cell with 5 molecules (density in vacuum).", "The program warned of the layer with a hole (density in vacuum)."]}}, "SiO₂": {"form": "a layer of SiC₃H₉ from SiMe₃(NMe₂), held by Si–O bonds, in place of some of the face's H (SiMe₃(NMe₂) + H* → SiC₃H₉* + C₂H₇N)", "molecules_in_the_cell": 4, "molecules_per_nm2": 2.8, "height_Å": 3.1, "bonds_to_the_face": {"Si–O": {"for_each_molecule": 1.0, "mean_Å": 1.67}}, "share_of_the_face_hidden_from_above": 0.79, "widest_opening_from_above_Å": 3.2, "widest_opening_with_one_missing_Å": 5.1, "face's_protons_left_in_the_cell": {"O–H": 2}, "energy_of_adding_the_first_eV": {"r²SCAN+rVV10": -1.06, "rev-vdW-DF2": -0.97, "optB88-vdW": -1.11, "HSE06-D3(BJ)": -1.12, "ωB97M-V": -1.06, "spread": "0.15 eV (14%)"}, "loss_by_heat": {"equation": "C₃H₉OSi* + H* → C₃H₁₀OSi", "doubts": ["Some of these results are doubtful; see the notes after them."], "top_eV": {"r²SCAN+rVV10": 1.49, "rev-vdW-DF2": 1.39, "optB88-vdW": 1.46, "HSE06-D3(BJ)": 1.59, "ωB97M-V": 1.52, "spread": "0.20 eV (13%)"}, "reaction_energy_with_the_by_product_in_the_gas_eV": {"r²SCAN+rVV10": 2.16, "rev-vdW-DF2": 1.95, "optB88-vdW": 2.21, "HSE06-D3(BJ)": 2.31, "ωB97M-V": 2.17, "spread": "0.36 eV (17%)"}, "vibrations": "calculated and estimated", "log10_rate_per_molecule_per_second": {"r²SCAN+rVV10": [-5.6, -1.4, 1.1], "rev-vdW-DF2": [-3.7, -0.4, 1.9], "optB88-vdW": [-6.0, -1.5, 1.2], "HSE06-D3(BJ)": [-7.2, -2.5, 0.2], "ωB97M-V": [-5.7, -1.7, 0.8], "spread": [3.5, 2.1, 1.7]}, "notes_on_the_results": {"doubts": ["Its top has no imaginary vibration among the atoms that were moved, so it's very flat, or needs more of the face to move.", "A path with a saddle 0.28 eV lower was passed over, for its poorer product or its other stages.", "The step C₃H₉OSi* + H* → C₃H₁₀OSi uses up a cell's 2 remaining acidic H, so by itself it can take at most 2 of its 4 molecules, and only thins the layer.", "The layer is crowded, in that its weakest molecule gains 0.4 eV less than a lone one in r²SCAN+rVV10. Any one molecule's loss can relieve that, so a fast loss may only thin the layer."]}}, "loss_by_H₂O": {"equation": "C₃H₉Si* + H₂O → C₃H₁₀OSi + H*", "doubts": ["Some of these results are doubtful; see the notes after them."], "top_eV": {"rev-vdW-DF2": 1.15, "HSE06-D3(BJ)": 1.27, "ωB97M-V": 1.22}, "reaction_energy_with_the_by_product_in_the_gas_eV": {"rev-vdW-DF2": 0.29, "optB88-vdW": 0.51, "HSE06-D3(BJ)": 0.46, "ωB97M-V": 0.45}, "vibrations": "calculated", "log10_rate_per_molecule_per_second": {"rev-vdW-DF2": [-12.5, -9.8], "HSE06-D3(BJ)": [-14.0, -11.0, -9.0], "ωB97M-V": [-13.4, -10.5, -8.6]}, "notes_on_the_results": {"doubts": ["The layer is crowded, in that its weakest molecule gains 0.4 eV less than a lone one in r²SCAN+rVV10. Any one molecule's loss can relieve that, so a fast loss may only thin the layer."]}}}}, "precursor_on_a_full_layer": {"TiN(100)": "It wasn't calculated, since this layer isn't shown to stay at any of these temperatures, by any of the methods.", "SiO₂": {"note": "These take the layer as given, though r²SCAN+rVV10 doesn't show it to stay at 350 °C.", "cell": "1.45 nm², with 149 atoms in the slab and its layer, 1×1 k-points and a cutoff of 540 eV", "whole_molecule": {"held_by": "no bond or hydrogen bond, going by distances", "shortest_distances_Å": {"its Y to an inhibitor's H": 2.6}, "height_of_its_Y_above_the_undisturbed_layer's_highest_heavy_atom_Å": 2.0, "bader_charge_of_the_bound_molecule_e": 0.0, "binding_energy_eV": {"r²SCAN+rVV10": -0.76, "rev-vdW-DF2": -0.69, "optB88-vdW": -1.04, "HSE06-D3(BJ)": -0.81, "spread": "0.35 eV (46%)"}, "vibrations": "estimated", "desorption": {"log10_prefactor_per_second_at_250_C": 18.2, "log10_rate_constant_per_second": {"r²SCAN+rVV10": [10.4, 11.9, 12.9], "rev-vdW-DF2": [11.4, 12.7, "at once"], "optB88-vdW": [7.1, 9.3, 10.7], "HSE06-D3(BJ)": [9.9, 11.5, 12.6], "spread": [4.3, 3.4, null]}}}, "fastest_reaction_by_r²SCAN+rVV10_at_250_C": {"equation": "O–H* + Y(MeCp)₃ → O–Y(MeCp)₂* + MeCpH, where the product has changes beyond this equation (1 more C₆H₇ parted from the Y)", "doubts": ["Some of these results are doubtful; see the notes after them."], "sort": "exchange of its MeCp with the face's O–H", "lengths_at_its_top_Å": {"O–H, parting": 1.32, "H–C, forming": 1.36, "Y–O, forming": 2.51}, "barrier_eV": {"r²SCAN+rVV10": 3.23, "rev-vdW-DF2": 3.37, "optB88-vdW": 3.22, "HSE06-D3(BJ)": 3.44, "spread": "0.22 eV (7%)"}, "top_eV": {"r²SCAN+rVV10": 2.46, "rev-vdW-DF2": 2.68, "optB88-vdW": 2.18, "HSE06-D3(BJ)": 2.63, "spread": "0.50 eV (20%)"}, "desorption_barrier_of_the_by_product_eV": {"r²SCAN+rVV10": 0.48, "rev-vdW-DF2": 0.35, "optB88-vdW": 0.56, "HSE06-D3(BJ)": 0.37, "spread": "0.21 eV (44%)"}, "vibrations": "estimated", "log10_prefactor_per_second_at_250_C": 11.2, "notes_on_the_results": {"doubts": ["Its product has a C₆H₇ with no bond to the face or the layer. Whether that would stay wasn't calculated.", "Other bonds changed too, or an inhibitor was pushed up, and the energies include that."]}}, "log10_rate_of_the_fastest_reaction_per_site_per_second": {"r²SCAN+rVV10": [-32.1, -26.6, -22.8], "rev-vdW-DF2": [-34.7, -28.7, -24.6], "optB88-vdW": [-28.7, -23.9, -20.5], "HSE06-D3(BJ)": [-34.1, -28.2, -24.2], "spread": [6.0, 4.8, 4.1]}, "other_reactions": [{"equation": "O–[C₃H₉Si]* + Y(MeCp)₃ → O–Y(MeCp)₂* + [C₃H₉Si]MeCp, where the inhibitor's group is in square brackets", "doubts": ["Its way in between the inhibitors wasn't followed all the way from the gas, and may have a higher point."]}]}}, "precursor_on_a_layer_with_one_molecule_missing": {"TiN(100)": "It wasn't calculated, since this layer isn't shown to stay at any of these temperatures, by any of the methods.", "SiO₂": {"note": "These take the layer as given, though r²SCAN+rVV10 doesn't show it to stay at 350 °C.", "cell": "1.45 nm², with 137 atoms in the slab and its layer, 1×1 k-points and a cutoff of 540 eV", "whole_molecule": {"held_by": "no bond or hydrogen bond, going by distances", "shortest_distances_Å": {"its H to the face's O": 2.4}, "height_of_its_Y_above_the_undisturbed_layer's_highest_heavy_atom_Å": 1.6, "bader_charge_of_the_bound_molecule_e": 0.02, "binding_energy_eV": {"r²SCAN+rVV10": -0.94, "rev-vdW-DF2": -0.86, "optB88-vdW": -1.27, "HSE06-D3(BJ)": -1.03, "ωB97M-V": -1.08, "spread": "0.41 eV (44%)"}, "vibrations": "estimated", "desorption": {"log10_prefactor_per_second_at_250_C": 18.2, "log10_rate_constant_per_second": {"r²SCAN+rVV10": [8.4, 10.3, 11.6], "rev-vdW-DF2": [9.3, 11.0, 12.2], "optB88-vdW": [4.4, 7.1, 8.8], "HSE06-D3(BJ)": [7.3, 9.4, 10.8], "ωB97M-V": [6.7, 8.9, 10.4], "spread": [4.9, 3.9, 3.4]}}}, "fastest_reaction_by_r²SCAN+rVV10_at_250_C": {"equation": "O–H* + Y(MeCp)₃ → O–Y(MeCp)₂* + MeCpH", "sort": "exchange of its MeCp with the face's O–H", "lengths_at_its_top_Å": {"O–H, parting": 1.25, "H–C, forming": 1.39, "Y–O, forming": 2.4}, "barrier_eV": {"r²SCAN+rVV10": 0.87, "rev-vdW-DF2": 0.98, "optB88-vdW": 0.86, "HSE06-D3(BJ)": 1.08, "ωB97M-V": 0.93, "spread": "0.22 eV (25%)"}, "top_eV": {"r²SCAN+rVV10": -0.06, "rev-vdW-DF2": 0.12, "optB88-vdW": -0.41, "HSE06-D3(BJ)": 0.05, "ωB97M-V": -0.15, "spread": "0.53 eV"}, "reaction_energy_with_the_by_product_in_the_gas_eV": {"r²SCAN+rVV10": -0.56, "rev-vdW-DF2": -0.52, "optB88-vdW": -0.88, "HSE06-D3(BJ)": -0.66, "ωB97M-V": -0.72, "spread": "0.36 eV (64%)"}, "vibrations": "calculated and estimated", "log10_prefactor_per_second_at_250_C": 11.1}, "log10_rate_of_the_fastest_reaction_per_site_per_second": {"r²SCAN+rVV10": [-2.2, -2.4, -2.5], "rev-vdW-DF2": [-4.3, -4.1, -3.9], "optB88-vdW": [1.8, 1.0, 0.3], "HSE06-D3(BJ)": [-3.5, -3.5, -3.4], "ωB97M-V": [-1.2, -1.6, -1.8], "spread": [6.1, 5.1, 4.2]}}}, "comparison": {"about": "These are calculated steps on ideal slabs, and no forecast of whether or where a film grows, even where the methods agree. A rule that we built on such steps called 22 of 50 published cases of selective deposition rightly (44%), where always saying “no selectivity” gets 25. What follows comes from the same states as the rates above. The precursor's uptake is how often an empty site gains it for at least a second. Where the bound molecule stays that long, every collision is assumed to count, less any that a calculated saddle before that state turns back. Otherwise it's the collisions times the chance of its likeliest reaction that leaves its central atom there. It has a range where a product can fall back or carry that atom off, or where the whole molecule, if it ignored its neighbours, would fill most sites but leaves within a second, as the further step that uses that state up takes a second or no time. Where r²SCAN+rVV10 has a by-product leave within that second, its calculated exit is the further step, and gives no range. By our own criterion the inhibitor stays where a lone molecule takes the layer's form within 100 s at 100 Pa, and then can't return to the gas within a second. A form that loses an H to a metal, or an acidic one to a bare metallic nitride's N or a metal's adsorbed O (whose hop to the metal is assumed), stays instead unless it's over 0.2 eV uphill in free energy, with that H adsorbed or gone as H₂ at 0.1 Pa, and always where we lack the H's energy. The layer is then taken to be complete, unless heat removes one of its molecules, or takes one over the top of a scission on a metal (other than a β hydrogen's), within a second, which may only thin it, and the precursor then has no rate. Nor has it where a form that wouldn't last crosses such a top, or loses one of two fragments other than H, sooner than it returns to the gas. Otherwise, where no form stays the surface is taken to be clean, though a few molecules may still break there, and where only another form does, whose layer wasn't calculated, the precursor has no rate. A layer is full by our own cut-off on what a further molecule gains, and a missing molecule's site is as it was before the inhibitor came. Further bonds, cross-links and reactions of a molecule's leftover ligands are left out, and only a few sorts of loss were searched. A form that has given off a by-product is assumed not to return, though on a hydroxylated oxide it might, by taking a neighbouring OH's proton.", "the_inhibitor's_fate": {"TiN(100)": {"r²SCAN+rVV10": ["reacts too slowly to stay", "reacts too slowly to stay", "reacts too slowly to stay"], "rev-vdW-DF2": ["reacts too slowly to stay", "reacts too slowly to stay", "reacts too slowly to stay"], "optB88-vdW": ["reacts too slowly to stay", "reacts too slowly to stay", "reacts too slowly to stay"]}, "SiO₂": {"r²SCAN+rVV10": ["stays", "stays", "is thinned by heat"], "rev-vdW-DF2": ["stays", "stays", "is thinned by heat"], "optB88-vdW": ["stays", "stays", "is thinned by heat"], "HSE06-D3(BJ)": ["stays", "stays", "is thinned by heat"], "ωB97M-V": ["stays", "stays", "is thinned by heat"]}}, "log10_of_the_precursor's_uptake_on_TiN(100)_over_that_on_SiO₂": {"without the inhibitor": {"r²SCAN+rVV10": ["-2.7 to -0.1", "-3.5 to -0.9", "-3.5 to -1.6"], "rev-vdW-DF2": ["-6.9 to -2.6", "-6.5 to -3.2", "-5.6 to -3.1"], "optB88-vdW": ["-3.2 to 0.0", "-3.5 to -0.4", "-3.7 to -1.1"], "spread": [4.2, 3.0, 2.1]}}, "at_250_C": {"the inhibitor": "By r²SCAN+rVV10, on TiN(100) the inhibitor reacts too slowly to stay, and on SiO₂ it stays. On TiN(100) the inhibitor would react in about 10^4.5 s, so a longer dose or a slightly lower barrier would leave some of it. On SiO₂ the inhibitor's own barrier is rough, as its top is no saddle. On SiO₂ heat removes a better-held molecule of the layer in very roughly 10^1 s (C₃H₉OSi* + H* → C₃H₁₀OSi, +2.2 eV), but that uses up the acidic H, and so only thins it. What that leaves can differ from the calculated gap. On SiO₂ one more molecule would still lower the free energy, by about 0.5 eV. On SiO₂ our full layer is denser than most measured trimethylsilyl layers on silica, so a real one may block far less.", "without the inhibitor": "By r²SCAN+rVV10, on TiN(100) the precursor is taken up by reacting (Y(MeCp)₃ → C₁₈H₂₀Y* + H*, by C–H scission, on the face's metal atoms), at about 10^1 s⁻¹, or at about 10^3 s⁻¹ if the product of another path (Y(MeCp)₃ → Y(MeCp)₂* + MeCp*), which can fall back, is used up at once. On TiN(100) that holds only if the H that it loses doesn't return. On SiO₂ the precursor is taken up by reacting (O–H* + Y(MeCp)₃ → O–Y(MeCp)₂* + MeCpH), at about 10^4 s⁻¹. Its calculated uptake is left undecided between the two by r²SCAN+rVV10 and optB88-vdW, but at least tenfold faster on SiO₂ by rev-vdW-DF2. It's over 1 s⁻¹ on both by r²SCAN+rVV10 and optB88-vdW."}}, "run_times": {"about": "Measured hours of all the calculations that this pair draws on, most of which other records share. A card is a GPU.", "programs": ["dft", "dft", "PET-MAD-S 1.6.0", "simple-dftd3 1.7"], "r²SCAN+rVV10": {"core_hours": 1940.83}, "rev-vdW-DF2": {"core_hours": 88.83}, "optB88-vdW": {"core_hours": 129.4}, "HSE06-D3(BJ)": {"core_hours": 34.78, "card_hours": 0.13}, "ωB97M-V": {"core_hours": 62.98, "card_hours": 0.23}, "searches, and other runs": {"core_hours": 530.61, "card_hours": 0.19}}}